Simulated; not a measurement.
{"formula": "SrTeO3", "space_group": "C2", "property": "spin–orbit splittings at the band edges", "method": {"name": "r²SCAN with spin–orbit coupling", "program": "dft", "known_error": "In our tests on 11 semiconductors with no atom heavier than tellurium, r²SCAN's split-off energies were typically 5% under the measured ones (in Carrier and Wei, arXiv:cond-mat/0403409), while its gaps are usually too narrow, and its spin splittings have had only one test against measurement (Sakano et al., arXiv:1205.3005)."}, "notes": ["The bands, and so the gap, were made self-consistent with spin–orbit coupling, with no atom moved.", "Coordinates of k are in the reciprocal axes of the conventional cell.", "The remaining notes are on the crystal's structure and ground state.", "The gap in r²SCAN is typically 20 to 30% too narrow, by our tests."], "structure": {"cell": {"a": 28.214, "b": 5.913, "c": 15.324, "beta": 122.09}, "sites": [["Sr", "2a", 0, 0, 0], ["Sr", "2b", 0, 0.492, 0.5], ["Sr", "4c", 0.1226, 0.0126, 0.6065], ["Sr", "4c", 0.1228, 0.5391, 0.4173], ["Sr", "4c", 0.1271, 0.5301, 0.1572], ["Sr", "4c", 0.2443, 0.0558, 0.2805], ["Sr", "4c", 0.2471, 0.5633, 0.1112], ["Te", "4c", 0.0069, 0.0302, 0.3494], ["Te", "4c", 0.0213, 0.5261, 0.8523], ["Te", "4c", 0.1133, 0.0392, 0.2774], ["Te", "4c", 0.1471, 0.5558, 0.7811], ["Te", "4c", 0.1495, 0.0145, 0.0017], ["Te", "4c", 0.2372, 0.0477, 0.5814], ["O", "4c", 0.019, 0.2294, 0.8868], ["O", "4c", 0.0436, 0.1341, 0.6178], ["O", "4c", 0.0468, 0.7901, 0.4394], ["O", "4c", 0.0505, 0.6688, 0.9791], ["O", "4c", 0.0549, 0.6067, 0.2144], ["O", "4c", 0.0609, 0.253, 0.427], ["O", "4c", 0.0858, 0.6355, 0.655], ["O", "4c", 0.0965, 0.0951, 0.1447], ["O", "4c", 0.1621, 0.2846, 0.3376], ["O", "4c", 0.1679, 0.816, 0.3156], ["O", "4c", 0.1705, 0.2941, 0.0678], ["O", "4c", 0.176, 0.3029, 0.7522], ["O", "4c", 0.1794, 0.8308, 0.1185], ["O", "4c", 0.1831, 0.8186, 0.5459], ["O", "4c", 0.1925, 0.2948, 0.5705], ["O", "4c", 0.1938, 0.7621, 0.7707], ["O", "4c", 0.2094, 0.9533, 0.985], ["O", "4c", 0.233, 0.4973, 0.2783]], "relaxed_in": "r²SCAN", "starting_structure": "a measured one from the Crystallography Open Database"}, "values": {"r²SCAN_gap_without_the_coupling_eV": 3.87, "r²SCAN_gap_with_the_coupling_eV": 3.85, "valence_top_at": "near k = (0.01, 0.49, −0.5)", "conduction_bottom_at": "near k = (0.99, 0.47, −0.5)", "valence_spin_splitting_meV": 1, "valence_spin_splitting_coefficient_α_eV_Å": "under 0.05", "conduction_spin_splitting_meV": 5}, "ground_state": {"method": "r²SCAN", "program": "dft", "energy_above_hull_meV_per_atom": 0, "magnetic_order": "none"}, "notes_on_the_results": {"notes": ["Without the coupling, neither edge is a threefold level that lies clear of the other bands, so no split-off energy is given.", "Spins at the valence edge: the band's two branches lie within 1 meV of each other. Near the zone-boundary point k = (0.5, 0.5, −0.5) they have no splitting that is linear in k, or one with a coefficient under 0.05 eV Å.", "Spins at the conduction edge: the band's two branches lie 4.7 meV apart. The edge lies 0.133 Å⁻¹ from the zone-boundary point k = (0.5, 0.5, −0.5), where time reversal makes them meet, and 4.9 meV lower than the band there. That is more than the splitting, so the edge has been moved by something else, and no Rashba coefficient describes it."]}, "run_times": {"this_property": ["r²SCAN+SOC single point with band energies (60 atoms, 12 k-points, with a search for the band edges): 9.2 h on 16 vCPUs (AMD EPYC)."]}}